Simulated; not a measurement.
{"formula": "RbPt4O8", "space_group": "R-3m", "property": "band gap", "method": {"name": "HSE06, without phonons or spin–orbit coupling", "program": "The DFT code, with its own PAW data", "known_error": "We have no test on such magnets, and in our tests on 44 magnetic insulators of 3d metals HSE06 missed the measured gap by 0.7 eV on average."}, "notes": ["HSE06 with spin–orbit coupling isn't set up here for magnets.", "Spin–orbit coupling, which is left out, may change this gap.", "The remaining notes are on the crystal's structure and ground state.", "Without a U, r²SCAN can turn an insulating oxide or halide with moments into a metal.", "r²SCAN can give a metal moments that are too large, or that the real one lacks, and can choose the wrong order."], "caution": "Some of these results are doubtful; see the notes after them.", "structure": {"cell": {"a": 6.31, "c": 19.77}, "sites": [["Rb", "3a", 0, 0, 0], ["Pt", "3b", 0, 0, 0.5], ["Pt", "9d", 0.5, 0, 0.5], ["O", "6c", 0, 0, 0.2124], ["O", "18h", 0.1693, 0.8307, 0.118]], "relaxed_in": "r²SCAN", "starting_structure": "a calculated one from the Alexandria database"}, "values": {"band_gap_eV": 0.26, "gap_type": null, "least_direct_gap_eV": null, "band_gap_with_spin_orbit_eV": null, "sizes_of_the_largest_moments_within_atomic_spheres_μB": {"Pt": 0.44}}, "ground_state": {"method": "r²SCAN", "program": "dft", "energy_above_hull_meV_per_atom": 62, "band_gap_eV": 0.0, "band_gap_with_spin_orbit_eV": 0.0, "magnetic_order": "ferromagnetic", "kind_of_order_is_decided_in_this_method": false}, "notes_on_the_results": {"notes": ["By itself the majority spin has a gap of 0.26 eV, and the minority spin one of 3.07.", "The band edges were sought over the whole zone, but the least direct gap wasn't.", "HSE06's state is the lowest that the DFT code found in a search among other orbitals, spin states and valences, in the ground state's cell and magnetic order.", "It lies 3.2 meV per atom below the state that HSE06 reaches without a search, which has no gap.", "Atoms of Pt whose moments are alike in size in r²SCAN, at about 0.15 μB, have from 0.05 to 0.44 μB in it.", "Its electrons have less symmetry than the structure, which wasn't relaxed in that state.", "A distortion would probably widen the gap.", "The search can miss a lower state, and doesn't try orders of the charges or orbitals that need a larger cell.", "The gap is from a k-mesh of 108 points, and changes by under 1% on one of 256.", "HSE06 can hold up moments and open a false gap in a compound of a 4d or 5d metal that is really a metal, as many ruthenates and molybdates are.", "The remaining notes are on the crystal's structure and ground state.", "The magnetic order is undecided, since the lowest states are too close to rank with confidence.", "The ground state's Fermi level lies about 0.1 eV above a gap of about 1.8 eV, with 1 electron between them for every 13 atoms."]}, "run_times": {"this_property": ["HSE06 single point (13 atoms, 108 k-points, spin-polarised): 44 s on 16 vCPUs (Intel Xeon).", "HSE06 search for a lower state of the electrons (13 atoms, 108 k-points, spin-polarised): 16 min on 16 vCPUs (Intel Xeon).", "HSE06 single point with a search for the band edges (13 atoms, 108 k-points, spin-polarised): 51 s on 16 vCPUs (Intel Xeon).", "HSE06 single point with a search for the band edges, on a denser k-mesh (13 atoms, 256 k-points, spin-polarised): 2.1 min on 16 vCPUs (Intel Xeon).", "Together these used 5.2 vCPU-hours."]}}